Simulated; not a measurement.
{"formula": "SrCaO2", "space_group": "R-3m", "property": "Seebeck coefficient against doping and temperature", "of": {"carriers": "holes"}, "method": {"name": "Boltzmann equation at a constant relaxation time, on HSE06's bands with spin–orbit coupling, as our own script fitted them to its levels and r²SCAN's", "program": "The DFT code and BoltzTraP2 26.3.1"}, "notes": ["BoltzTraP2 interpolated the bands from 222 k-points that symmetry leaves distinct, and misses further points near the edges by about 2 meV.", "Each mass is that of one parabolic band with as many holes and the same conductivity or Seebeck coefficient.", "The values without an axis are for grains of all orientations side by side.", "While one sign of carrier conducts, the coefficient depends on how the relaxation time changes with energy, and not on its length. The second set of values has scattering in proportion to the density of states, which in doped crystals missed measurements by more, nearly always falling short, and sometimes had the wrong sign.", "Doping only moves the Fermi level in the static crystal's bands, which is crude at 10²¹ per cm³. Phonon drag and polarons are left out, and whether the crystal can be so doped or so heated isn't calculated.", "The remaining notes are on the crystal's structure and ground state.", "The gap in r²SCAN is typically 20 to 30% too narrow, by our tests."], "caution": "Some of these results are doubtful; see the notes after them.", "structure": {"cell": {"a": 3.517, "c": 17.289}, "sites": [["Sr", "3a", 0, 0, 0], ["Ca", "3b", 0, 0, 0.5], ["O", "6c", 0, 0, 0.2452]], "relaxed_in": "r²SCAN", "starting_structure": "a calculated one from the Alexandria database"}, "values": {"net_doping_per_cm3": [1e+18, 1e+19, 1e+20, 1e+21], "seebeck_coefficient_microvolt_per_K": {"300 K": [648, 451, 264, 117], "600 K": [779, 581, 385, 208], "900 K": [850, 652, 455, 265]}, "seebeck_coefficient_with_scattering_by_density_of_states_microvolt_per_K": {"300 K": [538, 343, 172, 61], "600 K": [671, 473, 281, 116], "900 K": [744, 546, 350, 168]}, "seebeck_coefficient_by_axis_microvolt_per_K": {"a": {"300 K": [650, 453, 265, 117], "600 K": [779, 581, 385, 207], "900 K": [850, 652, 454, 265]}, "c": {"300 K": [642, 445, 260, 116], "600 K": [778, 580, 385, 209], "900 K": [851, 653, 456, 266]}}, "conductivity_over_relaxation_time_1e18_per_ohm_m_s": {"300 K": [0.017, 0.17, 1.7, 17], "600 K": [0.017, 0.17, 1.7, 17], "900 K": [0.016, 0.16, 1.6, 15]}, "conductivity_over_relaxation_time_by_axis_1e18_per_ohm_m_s": {"a": {"300 K": [0.017, 0.17, 1.7, 18], "600 K": [0.017, 0.17, 1.7, 17], "900 K": [0.016, 0.16, 1.6, 15]}, "c": {"300 K": [0.017, 0.17, 1.7, 17], "600 K": [0.017, 0.17, 1.7, 16], "900 K": [0.015, 0.15, 1.5, 15]}}, "fermi_level_below_the_valence_band_top_eV": {"300 K": [-0.11, -0.05, 0.01, 0.11], "600 K": [-0.31, -0.19, -0.06, 0.08], "900 K": [-0.53, -0.35, -0.17, 0.02]}, "conductivity_mass_in_electron_masses": {"300 K": [1.6, 1.6, 1.6, 1.6], "600 K": [1.7, 1.7, 1.7, 1.7], "900 K": [1.8, 1.8, 1.8, 1.9]}, "seebeck_mass_in_electron_masses": {"300 K": [3.3, 3.3, 3.5, 4.3], "600 K": [4.6, 4.6, 4.6, 5.1], "900 K": [5.3, 5.3, 5.3, 5.5]}, "highest_power_factor_over_relaxation_time_1e10_W_per_m_K2_s": {"300 K": 24, "600 K": 72, "900 K": 110}, "doping_at_that_power_factor_per_cm3": {"300 K": 1e+21, "600 K": 1e+21, "900 K": 1e+21}, "seebeck_coefficient_at_that_power_factor_microvolt_per_K": {"300 K": 117, "600 K": 208, "900 K": 265}, "gap_of_these_bands_eV": 4.92}, "ground_state": {"method": "r²SCAN", "program": "dft", "energy_above_hull_meV_per_atom": 28, "magnetic_order": "none"}, "notes_on_the_results": {"notes": ["The bands are r²SCAN's, corrected by a fit to HSE06's own levels at 64 k-points. Near the edges the fit misses a point that is left out of it by about 2 meV, on average.", "The bands have a gap of 4.92 eV, against a gap of 3.89 eV in r²SCAN with spin–orbit coupling.", "Within 0.3 eV of their top, the valence bands have maxima at Γ (one valley), at Γ (one valley, 0.02 eV lower) and at Γ (one valley, 0.07 eV lower).", "The highest power factor is sought among the dopings of 10¹⁷ to 10²¹ per cm³ that give the coefficient the carriers' own sign, and leave the Fermi level within 0.5 eV of the gap. At 300, 600 and 900 K it is still rising at one of those limits.", "The remaining notes are on the crystal's structure and ground state.", "Learned potentials relaxed some other structures of this formula and put them higher, and DFT didn't calculate them, so one may still be lower."], "on_the_method": {"known_error": "In our only tests with gaps over 1 eV in r²SCAN, on three oxides and TiCoSb, whose gaps reach 2.2 eV, it fell short of all 14 measured coefficients, typically by a third."}}, "run_times": {"this_property": ["r²SCAN+SOC single point with band energies, 3 runs (4 atoms, 196 k-points): from 13 s (bands at 33 k-points) to 14 s (bands at 88 k-points) on 4 vCPUs (AMD EPYC), summing to 40 s.", "r²SCAN+SOC single point with band energies (4 atoms, 196 k-points, bands at 141 k-points): 9 s on 16 vCPUs (AMD EPYC).", "Gaussian-process model of a hybrid's correction to the bands, 3 runs: 1 s each on 4 vCPUs (AMD EPYC), summing to 3 s.", "HSE06+SOC single point with band energies, 2 runs (4 atoms, 108 k-points, light settings): 26 s (bands at 20 k-points) and 28 s (bands at 28 k-points) on 16 vCPUs (AMD EPYC).", "BoltzTraP2, band interpolation and Boltzmann transport (4 atoms, 6 bands, 222 irreducible k-points): 7 s on 4 vCPUs (AMD EPYC).", "BoltzTraP2, band interpolation and search for valleys (4 atoms, 6 bands, 222 irreducible k-points): 4 s on 4 vCPUs (AMD EPYC).", "Together these used 20 vCPU-minutes."]}}